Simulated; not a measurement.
{"formula": "LaAg4In8", "space_group": "I4/mmm", "property": "plasma frequency and Fermi velocity", "method": {"name": "r²SCAN", "program": "The DFT code and BoltzTraP2 26.3.1", "known_error": "In our tests on 28 metals, its plasma frequencies missed the measured ones by 13% in the median and were mostly too high, most of all in the magnets Fe and FeSn, at 1.7 and 2.6 times the measured."}, "notes": ["BoltzTraP2 interpolated the bands from 3272 irreducible k-points. The sums over the Fermi surface are at 300 K, without spin–orbit coupling. The plasma frequency is Drude's, unscreened. All electrons are taken to have one mean free path λ, which isn't calculated. Correlations that make electrons heavier are left out."], "structure": {"cell": {"a": 9.979, "c": 5.942}, "sites": [["La", "2a", 0, 0, 0], ["Ag", "8f", 0.25, 0.25, 0.25], ["In", "8i", 0.3458, 0, 0], ["In", "8j", 0.2849, 0.5, 0]], "relaxed_in": "r²SCAN", "starting_structure": "a calculated one from the Alexandria database"}, "values": {"plasma_frequency_eV": 4.75, "rms_fermi_velocity_1e5_m_per_s": 7.39, "resistivity_times_mean_free_path_1e-16_ohm_m2": 17.2, "lowest_plasma_frequency_eV": 4.49, "highest_plasma_frequency_eV": 5.25, "resistivity_times_mean_free_path_along_best_axis_1e-16_ohm_m2": 14.3, "resistivity_times_mean_free_path_along_worst_axis_1e-16_ohm_m2": 19.1}, "ground_state": {"method": "r²SCAN", "program": "dft", "energy_above_hull_meV_per_atom": 36, "magnetic_order": "none"}, "notes_on_the_results": {"notes": ["The plasma frequency is 4.49 eV in the ab plane and 5.25 along c, with a root mean square of 4.75. On their own k-mesh, these sums have 0.36 states per eV and atom at the Fermi level.", "The resistivity times λ is 19.1 × 10⁻¹⁶ Ω m² in the ab plane and 14.3 along c, with a harmonic mean of 17.2."]}, "run_times": {"this_property": ["r²SCAN single point with band energies (13 atoms, 160 k-points, bands at 36 k-points): 23 s on 4 vCPUs (Intel Xeon).", "r²SCAN single point with band energies, 12 runs (13 atoms, 160 k-points): from 12 s (bands at 84 k-points) to 63 s (bands at 1,091 k-points) on 16 vCPUs, summing to 7.6 min.", "BoltzTraP2, band interpolation and Boltzmann transport, 5 runs (13 atoms): from 6 s (8 bands, 36 irreducible k-points) to 18 s (8 bands, 1,188 irreducible k-points) on 4 vCPUs (Intel Xeon), summing to 61 s.", "BoltzTraP2, band interpolation and Boltzmann transport (13 atoms, 9 bands, 3,272 irreducible k-points): 51 s on 32 vCPUs (AMD EPYC).", "Together these used 2.6 vCPU-hours."]}}